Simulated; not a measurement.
{"formula": "FeVSe2", "space_group": "P-4m2", "property": "orbital make-up of the electronic states", "method": {"name": "r²SCAN+rVV10, with Löwdin's projections of the states", "program": "our DFT code", "known_error": "In our tests on 61 crystals, our DFT code and VASP agreed within 0.05 eV on a centre and 1 point on a share nine times in ten, but another choice of orbitals often changes a share by 10 to 60% of itself, and typically moves a centre by 0.1 eV, or by 0.3 for an early metal's d and 0.7 for a metal's p."}, "notes": ["Our DFT code projects the states on free atoms' orbitals, made orthogonal by Löwdin's method, and our own script averages over energy, so counts and shares are approximate.", "A shell's centre is the mean energy of the middle 80% of its filled states, over all its element's atoms, and its marks are the means around their 10% and 90% points. Its count includes its share of the bonds, so a formally empty shell has one too.", "Energies are from the Fermi level, and states are counted down to −12 eV, or −17 for V 3d and Se 4p. A shell may have gaps between its marks, so its centre is a mean and needn't be a level. Weight in a distant band can pull a mark far out, and the centre too.", "Densities of states are of both spins, and are converged to about 5%, except beside narrow peaks and in dips. Those at the Fermi level are averaged over about 0.1 eV, so beside a steep edge they take in its tail.", "The rest of the states lies in shells that aren't named, such as most elements' outer s, or in no orbital, as between the atoms. Most metals' empty p shells aren't projected on, so their neighbours' counts and shares take in part of that weight.", "These states are calculated without spin–orbit coupling, which would split Se 4p.", "The remaining notes are on the crystal's structure and ground state.", "Without a U, r²SCAN+rVV10 can turn an insulating sulfide or selenide with moments into a metal, as r²SCAN did GaV₄S₈ in our tests, though most such metals had no gap in HSE06 either.", "r²SCAN+rVV10 can give a metal moments that are too large, or that the real one lacks, and can choose the wrong order.", "r²SCAN puts the magnetic metals Cr, Fe and Co too low in energy beside many of their compounds, so this crystal's energy above the hull may be too high."], "caution": "The crystal's structure or ground state is in some doubt; see the notes after the results.", "structure": {"cell": {"a": 3.73, "c": 5.943}, "sites": [["Fe", "1a", 0, 0, 0], ["V", "1b", 0.5, 0.5, 0], ["Se", "2g", 0, 0.5, 0.2695]], "relaxed_in": "r²SCAN+rVV10", "starting_structure": "a calculated one from the Alexandria database"}, "values": {"filled_shells": {"Fe 3d": {"electrons_per_atom": 6.6, "centre_eV": -2.95, "lower_mark_eV": -4.8, "upper_mark_eV": -0.8}, "V 3d": {"electrons_per_atom": 3.9, "centre_eV": -2.29, "lower_mark_eV": -5.1, "upper_mark_eV": -0.7}, "Se 4p": {"electrons_per_atom": 4.5, "centre_eV": -3.81, "lower_mark_eV": -5.5, "upper_mark_eV": -1.7}}, "states_at_the_fermi_level_per_eV_per_atom": 0.41, "mean_states_per_eV_per_atom_in_ranges_from_the_fermi_level": {"−1.5 to 0 eV": 0.63, "−0.3 to 0 eV": 0.33, "0 to 0.3 eV": 0.26, "0 to 1.5 eV": 0.64}, "shares_at_the_fermi_level_percent": {"Fe 3d": 64, "V 3d": 26, "Se 4p": 6, "the rest": 5}, "states_at_the_fermi_level_per_eV_per_atom_of_its_element": {"Fe 3d": 1.03, "V 3d": 0.42, "Se 4p": 0.046}}, "ground_state": {"method": "r²SCAN+rVV10", "program": "our DFT code", "energy_above_hull_meV_per_atom": 126, "magnetic_order": "ferrimagnetic", "kind_of_order_is_decided_in_this_method": false}, "notes_on_the_results": {"notes": ["Within 1.5 eV of the Fermi level the density of states, per eV and atom and averaged over about 0.1 eV, is highest (1.17) at +1.35 eV. Within 1.5 eV of the Fermi level it is lowest (0.21) at +0.15 eV.", "The remaining notes are on the crystal's structure and ground state.", "The magnetic order is undecided, since the lowest states are too close to rank with confidence."]}, "run_times": {"this_property": ["Our DFT code, r²SCAN+rVV10 single point with density of states (4 atoms, 600 k-points, 3,564-point k-mesh for the density of states, spin-polarised): 32 s on 16 vCPUs (AMD EPYC)."]}}